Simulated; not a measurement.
{"formula": "Tl2PuI4Br2", "space_group": "P-1", "property": "relaxed structure and formation energy", "method": {"name": "r²SCAN+U (U = 1 eV on Pu)", "program": "dft", "known_error": "On 18 oxides and halides of Np and Pu in our tests, each left out of the fit of its elements' energies, it missed measured formation enthalpies by 0.04 eV per atom on average, but, partly against estimated enthalpies, it put some halides 0.05 to 0.27 too low."}, "notes": ["A learned potential took the relaxation's first steps, and DFT finished it. No distortion of lower symmetry was looked for, except any that an order of spins or orbitals brings, so the crystal may be unstable against one.", "The values with spin–orbit coupling rest on a further run, with no atom moved and the spins started along c. All the others leave it out.", "The hull is built from a list of measured and predicted phases of these elements, in the same method. Most of those were relaxed by a learned potential and then loosely by DFT, which in a few left the potential's cell as it was.", "The energies of the metals with a U, and of O₂, F₂ and Cl₂, each have a shift that is fitted to measured formation enthalpies.", "The density takes Pu's mass number as 244.", "A label such as I1 counts that element's sites, in the structure's order.", "Our list of phases has no other structure of this formula, so none was compared.", "The moments on plutonium are the spins alone, without the orbital moment, which opposes the spin and is usually as large or larger. The real moments on plutonium, and their order, may be quite different, or they may vanish. With five 5f electrons plutonium's real moment is about 1 μB at most, and with six it is zero, so a larger spin here doesn't mean a larger real moment.", "Plutonium has no stable isotope, so this crystal is radioactive.", "Its gap is called direct or indirect in the zone of the magnetic cell, which is twice as large as the crystal's primitive cell and folds its bands.", "The formation energy isn't corrected for spin–orbit coupling.", "In our tests on NpO₂ and PuO₂, the gap in r²SCAN+U was 0.9 to 1.4 eV too narrow (against the measured gaps in McCleskey et al., J. Appl. Phys. 113, 013515, 2013).", "r²SCAN+U can choose the wrong magnetic order, or give one to a crystal that really has none."], "caution": "Some of these results are doubtful; see the notes after them.", "values": {"formation_energy_eV_per_atom": -1.101, "energy_above_hull_meV_per_atom": 50, "band_gap_eV": 0.78, "gap_is_direct": false, "least_direct_gap_eV": 0.82, "density_g_per_cm3": 5.77, "volume_Å3_per_atom": 42.18, "magnetic_order": "antiferromagnetic", "kind_of_order_is_decided_in_this_method": true, "net_moment_μB_per_formula_unit": 0.0, "band_gap_with_spin_orbit_eV": 0.69, "dimensions_of_bonding": 2, "is_polar": false, "nearest_neighbours_Å": {"Pu–Br": 2.77, "Pu–I": 3.0, "Tl–Br": 3.33}, "neighbours": {"Tl": "2 Br at 3.33 and 3.40 Å and 4 I (2 at 3.55, 1 at 3.57 and 1 at 3.62 Å)", "Pu": "2 Br at 2.77 Å and 4 I (2 at 3.00 and 2 at 3.02 Å) [PuBr₂I₄ octahedron, angles 86 to 94°]", "I1": "1 Pu at 3.02 Å and 2 Tl at 3.55 and 3.62 Å", "I2": "1 Pu at 3.00 Å and 2 Tl at 3.55 and 3.57 Å", "Br": "1 Pu at 2.77 Å and 2 Tl at 3.33 and 3.40 Å"}, "lowest_mixture_of_other_formulas": [{"formula": "Tl3PuI6", "space_group": "P2_1/c", "share_of_atoms": 0.463, "formation_energy_eV_per_atom": -1.055, "structure_is_from": "Alexandria"}, {"formula": "TlI3", "space_group": "Pnma", "share_of_atoms": 0.222, "formation_energy_eV_per_atom": -0.398, "structure_is_from": "the Materials Project"}, {"formula": "PuBr3", "space_group": "C2/m", "share_of_atoms": 0.204, "formation_energy_eV_per_atom": -1.983, "structure_is_from": "the Materials Project"}, {"formula": "Tl2PuBr5", "space_group": "Pnma", "share_of_atoms": 0.111, "formation_energy_eV_per_atom": -1.531, "structure_is_from": "Alexandria"}], "energy_above_that_mixture_meV_per_atom": 50}, "structure": {"cell": {"a": 7.767, "b": 8.122, "c": 8.135, "alpha": 95.35, "beta": 117.74, "gamma": 115.8}, "sites": [["Tl", "2i", 0.4246, 0.6982, 0.3001], ["Pu", "1a", 0, 0, 0], ["I", "2i", 0.097, 0.3176, 0.8291], ["I", "2i", 0.4931, 0.8498, 0.7617], ["Br", "2i", 0.1067, 0.2732, 0.3194]], "relaxed_in": "r²SCAN+U (U = 1 eV on Pu)", "before_relaxation": {"source": "a calculated one from the Alexandria database", "space_group": "C2/m", "cell": {"a": 13.727, "b": 8.343, "c": 8.226, "beta": 124.16}, "sites": [["Tl", "4i", 0.2348, 0, 0.7068], ["Pu", "2a", 0, 0, 0], ["I", "8j", 0.0538, 0.2526, 0.302], ["Br", "4i", 0.2315, 0, 0.1223]]}}, "notes_on_the_results": {"notes": ["The crystal's relaxation began in space group C2/m with 9 atoms in the primitive cell, and didn't keep that symmetry.", "Through its 4 I and 2 Br, Tl shares edges with 3 Tl and 3 Pu. Through its 4 I and 2 Br, Pu shares edges with 6 Tl.", "The strongest bonds, judged by their lengths, form layers, and the shortest contact between those is I–Br at 4.01 Å.", "The formation energy is relative to hcp Tl, Pu's fitted energy, solid I₂ and solid Br₂.", "The spins lie 7.8 Å or more apart and hardly couple, so they would be paramagnetic at all but the lowest temperatures.", "Occupations of the f shells' natural orbitals, out of 1 for each spin, with U = 1 eV on Pu: Pu, majority 0.99 × 4, 0.32, 0.26, 0.12 and minority 0.10, 0.09, 0.07, 0.03 × 2, 0.02, 0.00. These 5f orbitals are found without spin–orbit coupling, which would mix them, so the real states are combinations of them.", "The electrons with a U may settle in several states, and this is the lowest that a search found in this cell. The orbitals with a U have less symmetry than the starting structure, and the atoms were free to follow. An order of f orbitals can distort a crystal far more here than it really does.", "Spin–orbit coupling changes the gap by at most a third, and on average narrows the direct gaps by under a third of the least one, so the bands are taken not to be inverted by it."]}, "run_times": {"relaxation_and_ground_state": ["The learned potential PET-OMat, first guess at the structure, which DFT may not use (9 atoms): 12 s on 4 vCPUs (Intel Xeon).", "r²SCAN+U single point, 8 runs (spin-polarised): from 70 s (9 atoms, 3×3×3 k-mesh) to 5.7 min (18 atoms, 8 k-points, light settings) on 4 vCPUs (Intel Xeon), summing to 18 min.", "r²SCAN+U single point, 15 runs (spin-polarised): from 29 s (9 atoms, 48 k-points, light settings) to 3.9 min (9 atoms, 192 k-points) on 16 vCPUs (Intel Xeon), summing to 18 min.", "r²SCAN+U search for the lowest filling of the orbitals, 3 runs (spin-polarised, light settings): from 2.0 min (18 atoms, 6 k-points) to 3.8 min (9 atoms, 8 k-points) on 4 vCPUs (Intel Xeon), summing to 9.2 min.", "r²SCAN+U relaxation, 6 runs (spin-polarised): from 1.8 min (9 atoms, 48 k-points, 2 steps) to 12 min (9 atoms, 48 k-points, 23 steps) on 16 vCPUs (Intel Xeon), summing to 35 min.", "r²SCAN+U single point with band energies, 4 runs (18 atoms, spin-polarised): from 68 s (18 k-points, bands at 13 k-points) to 6.7 min (75 k-points, bands at 67 k-points) on 16 vCPUs, summing to 15 min.", "r²SCAN+U+SOC single point with band energies (18 atoms, 18 k-points, bands at 13 k-points): 9.9 min on 16 vCPUs (Intel Xeon).", "r²SCAN+U+SOC single point with band energies (18 atoms, 18 k-points, with a search for the band edges over many further k-points): 2.4 h on 32 vCPUs (Intel Xeon).", "Together these used 99 vCPU-hours."]}}